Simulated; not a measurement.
{"property": "segregation of a dopant, solute or vacancy to a planar fault", "host": "Ag", "host_structure": "fcc", "fault": "coherent twin boundary on (1 1 1)", "guest": "Fe on a site of Ag", "series": ["Guests on sites of Ag at the coherent twin boundary on (1 1 1) in fcc Ag"], "definition": "A segregation energy is that of the cell with the guest at a site, less that with it at the reference, 7.1 Å from the fault's middle. A negative one means that the fault binds the guest.", "method": "r²SCAN, with plane waves and PAW, in a fixed periodic cell of 168 sites, in which the faults lie 17 Å apart and the guest 10.1 Å from its images. The learned potential PET-MAD, which knows no charge, relaxed 12 starts, with the guest or its neighbours pushed off each site. r²SCAN relaxed every atom, from each ideal site, keeping each start's symmetry. The plane waves faded out smoothly about a cutoff of 510 eV, with Gaussian smearing of 0.2 eV, and energies are taken to zero width. It was relaxed on 4×4×1 k-points, and its energy is on 6×6×2. The DFT code's search for lower electronic states ran on each final structure, on the coarser mesh, and included magnetic ones. PBEsol and RPBE repeated the main sites as single points on r²SCAN's structures, at 390 and 390 eV. The structures were scaled by 0.988 for PBEsol and 1.026 for RPBE, which brings the pure host to that functional's own volume. There is no spin–orbit coupling, and no vibration or temperature. Neighbours are listed out to 3.54 Å, or to 1.22 times the nearest one's distance if that is more.", "known_errors": "No segregation energy has been checked directly. The changes that they imply in an intrinsic fault's energy missed their check against four measured alloys of Cu and Ag, with 5 to 10% of solute: all fell, as measured, but the median error was 75% (8 mJ/m²), and the three of Cu fell too far. Wider or longer cells, or denser k-meshes, moved the energies of ten substitutional solutes in nonmagnetic elemental metals by 0.005 eV (5%) on average, and at most by 0.02. Larger cells weren't tried in compounds. A search with three times the starts and no symmetry changed one of 13 cases drawn at random, none of them an interstitial, by over 0.01 eV. That was Ni in TiN, by 0.06, which can leave its site in several directions. A metal's expansion is an estimate, corrected by the finer mesh's stress and a guessed stiffness, and can differ by 0.05 Å from its relaxed structure's.", "doubts": ["Some of these results are doubtful; see the notes after them."], "segregation_energy_on_the_site_nearest_the_fault's_middle_eV": {"r2SCAN": 0.022, "PBEsol": 0.047, "RPBE": 0.019}, "agreement": "The methods agree on the sign. They span 0.028, or 95% of their mean size.", "lowest_site_near_the_fault": {"height_ang": -2.37, "segregation_energy_eV": {"r2SCAN": 0.006, "PBEsol": 0.009, "RPBE": 0.005}}, "sites": [{"height_ang": 0.0, "segregation_energy_eV": {"r2SCAN": 0.022, "PBEsol": 0.047, "RPBE": 0.019}, "r2SCAN": {"without_the_guest": {"stacking": "hexagonal", "neighbours_ang": "12 Ag at 2.905", "bader_charge_e": 0.0}, "neighbours_ang": "6 Ag at 2.862, 6 Ag at 2.878", "move_off_the_site_ang": 0.0, "bader_charge_e": 0.5, "moment_muB": 3.16}}, {"height_ang": -2.37, "segregation_energy_eV": {"r2SCAN": 0.006, "PBEsol": 0.009, "RPBE": 0.005}, "r2SCAN": {"without_the_guest": {"stacking": "cubic", "neighbours_ang": "12 Ag at 2.904", "bader_charge_e": 0.0}, "neighbours_ang": "3 Ag at 2.859, 3 Ag at 2.866, 6 Ag at 2.879", "move_off_the_site_ang": 0.0, "bader_charge_e": 0.5, "moment_muB": 3.16, "segregation_on_the_coarser_mesh_eV": 0.007}}, {"height_ang": -4.75, "segregation_energy_eV": {"r2SCAN": 0.001}, "r2SCAN": {"without_the_guest": {"stacking": "cubic", "neighbours_ang": "12 Ag at 2.903", "bader_charge_e": 0.0}, "neighbours_ang": "6 Ag at 2.861, 6 Ag at 2.879", "move_off_the_site_ang": 0.0, "bader_charge_e": 0.5, "moment_muB": 3.15, "segregation_on_the_coarser_mesh_eV": 0.001}}, {"height_ang": -7.12, "role": "the reference", "stands_at_eV": 0.0, "r2SCAN": {"without_the_guest": {"stacking": "cubic", "neighbours_ang": "12 Ag at 2.903", "bader_charge_e": 0.0}, "neighbours_ang": "6 Ag at 2.860, 6 Ag at 2.879", "move_off_the_site_ang": 0.0, "bader_charge_e": 0.5, "moment_muB": 3.15}}], "change_in_the_fault's_energy_for_each_percent_of_those_sites_mJ_per_m2": {"about": "It's an estimate for dilute guests spread at random, with no segregation. One part sums the energies on the 3 atomic planes of Ag nearest the fault, and is uncertain by about 0.3, from the reference alone. The other is from the clean fault's energies in the DFT code under biaxial strains of ±2%, as each per cent changes the lattice by −0.065%, taken as alike along all axes.", "r2SCAN": 0.7, "its_parts": {"from_the_sites": 0.7, "from_the_lattice": -0.1}}, "relaxation_volume_at_the_reference_from_the_cell's_pressure_r2SCAN_ang3": -3.4, "clean_fault_r2SCAN": {"energy_mJ_per_m2": 9.2, "expansion_along_the_normal_ang": 0.01, "volume_for_each_site_ang3": 17.31}, "perfect_crystal_r2SCAN": {"space_group": "Fm-3m (225)", "unstrained_cell_to_which_the_indices_refer": {"a_ang": 4.105, "b_ang": 4.105, "c_ang": 4.105, "alpha": 90.0, "beta": 90.0, "gamma": 90.0}, "bulk_modulus_at_fixed_shape_and_sites_GPa": 103}, "structures_r2SCAN": {"about": "The atoms are those nearest the guest, in Å from it, with z along the fault's normal.", "cell_ang": [[8.708, -5.028, 0.0], [0.0, 10.055, 0.0], [0.0, 0.0, 33.204]], "at_a_height_of_0.0_ang": ["Fe 0.000 0.000 0.000", "Ag 1.429 2.480 0.000", "Ag 2.862 -0.002 0.000", "Ag -1.433 -2.478 0.000", "Ag 1.433 -2.478 0.000", "Ag -2.862 -0.002 0.000", "Ag -1.429 2.480 0.000", "Ag 1.435 0.828 -2.354", "Ag 1.435 0.828 2.354", "Ag 0.000 -1.657 -2.354", "Ag 0.000 -1.657 2.354", "Ag -1.435 0.828 -2.354", "Ag -1.435 0.828 2.354", "Ag -2.907 -1.678 -2.374", "Ag -2.907 -1.678 2.374", "Ag 2.907 -1.678 -2.374", "Ag 2.907 -1.678 2.374", "Ag 0.000 3.357 -2.374", "Ag 0.000 3.357 2.374", "Ag 2.898 3.349 -2.368", "Ag 2.898 3.349 2.368", "Ag 4.350 0.835 -2.368", "Ag 4.350 0.835 2.368", "Ag -1.452 -4.184 -2.368", "Ag -1.452 -4.184 2.368", "Ag 1.452 -4.184 -2.368", "Ag 1.452 -4.184 2.368", "Ag -4.350 0.835 -2.368", "Ag -4.350 0.835 2.368", "Ag -2.898 3.349 -2.368"], "at_the_reference": ["Fe 0.000 0.000 0.000", "Ag 1.437 0.830 -2.330", "Ag -1.437 -0.830 2.330", "Ag 1.437 -0.830 2.330", "Ag 0.000 -1.659 -2.330", "Ag 0.000 1.659 2.330", "Ag -1.437 0.830 -2.330", "Ag 1.440 2.494 0.000", "Ag 2.879 0.000 0.000", "Ag -1.440 -2.494 0.000", "Ag 1.440 -2.494 0.000", "Ag -2.879 0.000 0.000", "Ag -1.440 2.494 0.000", "Ag 2.907 1.678 2.368", "Ag -2.907 -1.678 -2.367", "Ag 0.000 -3.356 2.368", "Ag 2.907 -1.678 -2.367", "Ag -2.907 1.678 2.368", "Ag 0.000 3.356 -2.367", "Ag 1.449 0.837 4.722", "Ag -1.449 -0.837 -4.722", "Ag 0.000 -1.673 4.722", "Ag 1.449 -0.837 -4.722", "Ag -1.449 0.837 4.722", "Ag 0.000 1.673 -4.722", "Ag -4.352 -0.836 2.367", "Ag 2.900 3.351 -2.366", "Ag -2.900 -3.351 2.367", "Ag 4.352 0.836 -2.366", "Ag -1.452 -4.187 -2.366"]}, "notes_on_the_results": {"doubts": ["In r²SCAN the DFT code warned of lowered_symmetry.", "In RPBE the DFT code warned of lowered_symmetry."]}, "run_times": ["r²SCAN relaxation of the perfect crystal, in the DFT code (1 atoms): 11 s on 8 vCPUs (AMD EPYC).", "r²SCAN relaxation of a fault, with single points of it and of the perfect crystal, in the DFT code (14 atoms): 282 s on 16 vCPUs (AMD EPYC).", "a search of a guest's sites and forms on the learned potential PET-MAD (168 atoms): 37 s on 16 vCPUs (Intel Xeon).", "r²SCAN runs of the wide cell without a guest, in the DFT code, 2 runs (168 atoms): 92 to 309 s each on 16 vCPUs (AMD EPYC, Intel Xeon).", "r²SCAN relaxation and single point of a guest at one site, in the DFT code, 4 runs (168 atoms): 108 to 131 s each on one H100.", "PBEsol search for the perfect crystal's volume, in the DFT code (1 atoms): 5 s on 8 vCPUs (AMD EPYC).", "PBEsol single points on r²SCAN's structures, in the DFT code, 3 runs (168 atoms): 702 to 2,230 s each on 16 vCPUs (AMD EPYC, Intel Xeon).", "RPBE search for the perfect crystal's volume, in the DFT code (1 atoms): 6 s on 8 vCPUs (AMD EPYC).", "RPBE single points on r²SCAN's structures, in the DFT code, 2 runs (168 atoms): 53 to 71 s each on one H100.", "RPBE single points on r²SCAN's structures, in the DFT code (168 atoms): 3,064 s on 16 vCPUs (AMD EPYC)."]}